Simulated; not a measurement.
{"formula": "AlO(OH)", "space_group": "Cmc2_1", "property": "infrared spectrum", "method": {"name": "r²SCAN+rVV10, from the harmonic vibrations at Γ and the Born charges, with the response to a field in r²SCAN", "program": "dft", "known_error": "In our tests of r²SCAN on 200 measured infrared and Raman lines of 41 crystals, half of the frequencies were within 1.6% and nine in ten within 7%, soft ones worst, but no intensity was compared with a measurement."}, "notes": ["By symmetry, the optical modes are 4A2, seen in Raman spectra alone; and 7A1 + 3B1 + 7B2, seen in both Raman and infrared spectra.", "Only a few kinds of bond are examined in naming a mode's motion, so it may also stretch others.", "The lines are at their harmonic, transverse frequencies. Stability away from Γ wasn't calculated. Intensities are areas, averaged over directions and for a mole of the formula as it's written. A relative one has the largest as 100, and is null where symmetry forbids the line. Brackets give the direction of the field that is absorbed. Only the main shares of the kinetic energy are given.", "Harmonic stretches of bonds to H lie several per cent above the real ones.", "The remaining notes are on the crystal's structure and ground state.", "A real form can lie above another if it is made at high pressure or temperature. DFT can also misrank two forms, as r²SCAN puts rutile above anatase, and hcp Co above bcc.", "The gap in r²SCAN+rVV10 is typically 20 to 30% too narrow, by our tests."], "caution": "Some of these results are doubtful; see the notes after them.", "values": {"infrared_active_lines": 17, "strongest_line_cm-1": 3302, "its_intensity_km_per_mol": 1202, "total_intensity_km_per_mol": 4450, "highest_polar_longitudinal_frequency_cm-1": 3410, "lines": [{"frequency_cm-1": 232, "symmetry": "A2", "relative_intensity": null, "raman_active": true, "kinetic_energy": "O 52%, Al 47%"}, {"frequency_cm-1": 326, "symmetry": "A1 (∥ c)", "relative_intensity": 4, "raman_active": true, "kinetic_energy": "O 68%, Al 21%", "motion": "shifts OH groups"}, {"frequency_cm-1": 359, "symmetry": "B2 (∥ b)", "relative_intensity": 11, "raman_active": true, "kinetic_energy": "O 61%, Al 38%"}, {"frequency_cm-1": 369, "symmetry": "B1 (∥ a)", "relative_intensity": 9, "raman_active": true, "kinetic_energy": "O 95%", "motion": "stretches Al–O"}, {"frequency_cm-1": 374, "symmetry": "A1 (∥ c)", "relative_intensity": 1, "raman_active": true, "kinetic_energy": "O 51%, Al 46%"}, {"frequency_cm-1": 452, "symmetry": "B2 (∥ b)", "relative_intensity": 10, "raman_active": true, "kinetic_energy": "Al 68%, O 32%"}, {"frequency_cm-1": 458, "symmetry": "A2", "relative_intensity": null, "raman_active": true, "kinetic_energy": "O 70%, Al 30%"}, {"frequency_cm-1": 482, "symmetry": "B1 (∥ a)", "relative_intensity": 42, "raman_active": true, "kinetic_energy": "Al 52%, O 45%", "motion": "stretches Al–O"}, {"frequency_cm-1": 506, "symmetry": "A1 (∥ c)", "relative_intensity": 0, "raman_active": true, "kinetic_energy": "O 90%", "motion": "stretches Al–O"}, {"frequency_cm-1": 527, "symmetry": "A2", "relative_intensity": null, "raman_active": true, "kinetic_energy": "O 76%, Al 24%", "motion": "stretches Al–O"}, {"frequency_cm-1": 578, "symmetry": "B2 (∥ b)", "relative_intensity": 0, "raman_active": true, "kinetic_energy": "O 90%", "motion": "shifts OH groups"}, {"frequency_cm-1": 597, "symmetry": "A1 (∥ c)", "relative_intensity": 47, "raman_active": true, "kinetic_energy": "O 67%, Al 33%", "motion": "stretches Al–O"}, {"frequency_cm-1": 623, "symmetry": "B2 (∥ b)", "relative_intensity": 32, "raman_active": true, "kinetic_energy": "O 60%, Al 38%", "motion": "stretches Al–O"}, {"frequency_cm-1": 692, "symmetry": "A1 (∥ c)", "relative_intensity": 2, "raman_active": true, "kinetic_energy": "O 53%, Al 44%", "motion": "stretches Al–O"}, {"frequency_cm-1": 794, "symmetry": "A1 (∥ c)", "relative_intensity": 8, "raman_active": true, "kinetic_energy": "H 88%", "motion": "turns OH groups"}, {"frequency_cm-1": 802, "symmetry": "B2 (∥ b)", "relative_intensity": 0, "raman_active": true, "kinetic_energy": "O 96%", "motion": "stretches Al–O"}, {"frequency_cm-1": 1009, "symmetry": "A2", "relative_intensity": null, "raman_active": true, "kinetic_energy": "H 97%", "motion": "turns OH groups"}, {"frequency_cm-1": 1118, "symmetry": "B1 (∥ a)", "relative_intensity": 14, "raman_active": true, "kinetic_energy": "H 93%", "motion": "turns OH groups"}, {"frequency_cm-1": 1272, "symmetry": "B2 (∥ b)", "relative_intensity": 8, "raman_active": true, "kinetic_energy": "H 97%", "motion": "turns OH groups"}, {"frequency_cm-1": 3048, "symmetry": "A1 (∥ c)", "relative_intensity": 81, "raman_active": true, "kinetic_energy": "H 93%", "motion": "stretches O–H"}, {"frequency_cm-1": 3302, "symmetry": "B2 (∥ b)", "relative_intensity": 100, "raman_active": true, "kinetic_energy": "H 95%", "motion": "stretches O–H"}]}, "structure": {"cell": {"a": 2.86, "b": 11.986, "c": 3.696}, "sites": [["Al", "4a", 0, 0.1811, 0], ["O", "4a", 0, 0.2089, 0.5005], ["O", "4a", 0, 0.4214, 0.496], ["H", "4a", 0, 0.479, 0.6886]], "relaxed_in": "r²SCAN+rVV10", "starting_structure": "a measured one from the Crystallography Open Database"}, "ground_state": {"method": "r²SCAN+rVV10", "program": "dft", "energy_above_hull_meV_per_atom": 14, "magnetic_order": "none"}, "notes_on_the_results": {"notes": ["The second strongest line, at 3048 cm⁻¹, is 81% as strong as the strongest, so a small error could make them change places.", "The Born charges, as means over directions and each element's atoms, are 2.86 for Al, −1.80 for O and 0.73 for H. A line's dipole needn't follow from the mean Born charges, since their principal values run from −2.27 to −1.47 for O and from 0.32 to 1.47 for H.", "The remaining notes are on the crystal's structure and ground state.", "The crystal lies 14 meV per atom above another structure of this formula, a measured one (COD 9005758) in space group Pnma."]}, "run_times": {"this_property": ["r²SCAN+rVV10 finite-difference Γ-point phonons with their ground state (8 atoms, 162 k-points): 13 s on 16 vCPUs (AMD EPYC).", "r²SCAN DFPT permittivity and Born charges with their ground state (8 atoms, 162 k-points, further k-points of its own for the field's response): 9 s on 4 vCPUs (AMD EPYC).", "Together these used 4.1 vCPU-minutes."]}}